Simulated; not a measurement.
{"formula": "SbAsTe3", "space_group": "C2/m", "property": "surface energy and band edges", "of": {"face": "(0 0 1)", "termination": "As, with Te at 0.99 Å beneath it as cut"}, "method": {"name": "r²SCAN+rVV10 on a slab, with HSE06 for the band edges that are marked so", "program": "dft", "known_error": "In our tests on ten faces, ionisation energies were on average 0.4 eV off in HSE06 and 0.8 in r²SCAN, and up to 1.1 and 1.7 too low (MgO), and seven faces' affinities 0.3 and 0.4 eV off on average, and up to 0.9 and 1.2; the surface energy is untested."}, "notes": ["The band edges are the crystal's own, and leave out the face's states in the gap.", "Layers, chains or molecules can stay where the learned potential left them, with forces under the limit, so the outer atoms' moves are unsure.", "The cut breaks no bond between nearest neighbours.", "The slab is bare and stoichiometric. A learned potential (PET-OMat) chose its cut and starting positions, from which r²SCAN+rVV10 relaxed it, with its middle held. A reconstruction may have been missed.", "The remaining notes are on the crystal's structure and ground state.", "The ground state's two gaps alone don't show whether spin–orbit coupling has inverted the bands.", "Without spin–orbit coupling, a narrow gap in r²SCAN+rVV10 of a compound of Sb, Te, Hg or Tl can be too wide as well as too narrow.", "With spin–orbit coupling a gap in r²SCAN+rVV10 is usually too narrow, unless the bands are inverted, so it needn't be nearer the real one than the gap without."], "caution": "Some of these results are doubtful; see the notes after them.", "values": {"surface_energy_J_per_m2": 0.27, "ionisation_energy_eV": 4.69, "electron_affinity_eV": 4.43, "ionisation_energy_hse06_eV": 4.74, "electron_affinity_hse06_eV": 4.25, "gap_at_face_eV": 0.13, "empty_surface_states_below_conduction_bottom_eV": 0.14, "tensile_surface_stress_averaged_over_directions_N_per_m": -0.1, "outer_atoms_move_out_from_slab_middle_A": {"As": -0.23}}, "structure": {"cell": {"a": 14.746, "b": 4.151, "c": 10.344, "beta": 96.66}, "sites": [["Sb", "4i", 0.1984, 0, 0.1413], ["As", "4i", 0.3795, 0, 0.5556], ["Te", "4i", 0.0323, 0, 0.3021], ["Te", "4i", 0.2201, 0, 0.6518], ["Te", "4i", 0.381, 0, 0.0456]], "relaxed_in": "r²SCAN+rVV10", "starting_structure": "a calculated one, made by putting other elements into a structure from the Materials Project or the Crystallography Open Database and relaxing it with the learned potential PET-OMat", "slab": {"atoms": 30, "thickness_A": 30.8, "surface_cell": {"a": 4.15, "b": 7.66, "gamma": 105.7}}}, "ground_state": {"method": "r²SCAN+rVV10", "program": "dft", "energy_above_hull_meV_per_atom": 16, "magnetic_order": "none"}, "notes_on_the_results": {"notes": ["HSE06 was run on a mesh that is coarse for a slab with no gap, so its band edges are less sure.", "The values leave out spin–orbit coupling, which takes the crystal's gap from 0.26 to 0.15 eV, and can move both band edges. If it inverts the bands, the real face may have states that cross the gap.", "The remaining notes are on the crystal's structure and ground state.", "Another structure of this formula, one from Alexandria in space group Pnma, lies 6 meV per atom below the crystal."]}, "run_times": {"this_property": ["The learned potential PET-OMat, first guess at the structure, which DFT may not use (10 atoms): 8 s on 4 vCPUs (Intel Xeon).", "The learned potential PET-OMat, screening and relaxations of candidate slabs, 3 runs (at most 128 atoms): from 24 s (1 face) to 4.1 min (16 faces) on 16 vCPUs (AMD EPYC), summing to 5.4 min.", "r²SCAN+rVV10 relaxation in a fixed cell, 6 runs (cell with vacuum): from 18 s (20 atoms, 18 k-points, 7 steps) to 55 s (40 atoms, 12 k-points, 5 steps) on 16 vCPUs (AMD EPYC), summing to 3.2 min.", "r²SCAN+rVV10 single point, 4 runs: from 10 s (10 atoms, 105 k-points) to 25 s (20 atoms, 21 k-points, cell with vacuum) on 4 vCPUs (AMD EPYC), summing to 76 s.", "r²SCAN+rVV10 single point, 8 runs: from 9 s (10 atoms, 126 k-points) to 46 s (40 atoms, 21 k-points, cell with vacuum) on 16 vCPUs, summing to 2.8 min.", "r²SCAN+rVV10 single point with band energies, 3 runs (cell with vacuum): from 37 s (30 atoms, 21 k-points, bands at 21 k-points) to 74 s (40 atoms, 21 k-points, bands at 26 k-points) on 16 vCPUs (AMD EPYC), summing to 2.6 min.", "r²SCAN+rVV10 single point with band energies, 2 runs (10 atoms, 60 k-points, bands at 1 k-point): 10 s each on 4 vCPUs (AMD EPYC).", "HSE06 single point with band energies, 4 runs (10 atoms, 60 k-points): from 37 s (bands at 14 k-points) to 87 s (bands at 15 k-points) on 16 vCPUs, summing to 3.6 min.", "HSE06 single point, 3 runs (cell with vacuum): from 15 min (20 atoms, 8 k-points) to 3.2 h (30 atoms, 8 k-points) on 16 vCPUs (AMD EPYC), summing to 3.8 h.", "Together these used 66 vCPU-hours.", "These runs were for 3 cuts of its faces together."]}}